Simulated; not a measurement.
{"formula": "Na3CeZr2Te6", "space_group": "C2/m", "property": "relaxed structure and formation energy", "method": {"name": "r²SCAN+rVV10", "program": "dft", "known_error": "On compounds with a large volume per atom in our tests, it missed measured formation enthalpies by 0.06 eV per atom and volumes by 1.7% on average. Its competing phases and elements may have used any of our builds. Put on one zero, their energies agreed within 0.13 meV per atom in nine of ten, but about one magnetic run in fifty ended in another state."}, "notes": ["A learned potential took the relaxation's first steps, and DFT finished it. No distortion of lower symmetry was looked for, except any that an order of spins or orbitals brings, so the crystal may be unstable against one.", "The values with spin–orbit coupling rest on a further run, with no atom moved and the spins started along c. All the others leave it out.", "The hull is built from a list of measured and predicted phases of these elements, in the same method. Most of those were relaxed by a learned potential and then loosely by DFT, which in a few left the potential's cell as it was.", "In our tests the cohesive energies of 22 transition metals missed by 0.4 eV per atom on average, and a compound carries its elements' errors in proportion.", "The states at the Fermi level are averaged over about 0.1 eV.", "A label such as Na1 counts that element's sites, in the structure's order.", "The formation energy is relative to bcc Na, fcc Ce, ω-Zr (lower in r²SCAN+rVV10 than its usual form) and trigonal Te.", "Our list of phases has no other structure of this formula, so none was compared.", "r²SCAN leaves the 4f electron of trivalent Ce at the Fermi level, which can make an insulator a metal. A partly filled 4f shell has several states in r²SCAN, and a calculation can end in one that is up to 0.1 eV per atom above the lowest.", "r²SCAN+rVV10 can give a metal moments that are too large, or that the real one lacks, and can choose the wrong order.", "The moment on Ce is the spin alone, without the orbital moment, which opposes the spin and is usually larger."], "structure": {"cell": {"a": 7.438, "b": 12.71, "c": 7.929, "beta": 107.82}, "sites": [["Na", "2a", 0, 0, 0], ["Na", "4g", 0, 0.3376, 0], ["Ce", "2d", 0, 0.5, 0.5], ["Zr", "4h", 0, 0.1601, 0.5], ["Te", "4i", 0.23, 0, 0.7381], ["Te", "8j", 0.2463, 0.1768, 0.2693]], "relaxed_in": "r²SCAN+rVV10", "before_relaxation": {"source": "a calculated one from the Alexandria database", "space_group": "C2/m", "cell": {"a": 7.333, "b": 12.761, "c": 8.125, "beta": 107.71}, "sites": [["Na", "2a", 0, 0, 0], ["Na", "4g", 0, 0.3404, 0], ["Ce", "2d", 0, 0.5, 0.5], ["Zr", "4h", 0, 0.169, 0.5], ["Te", "4i", 0.2246, 0, 0.7282], ["Te", "8j", 0.2469, 0.1754, 0.2687]]}}, "values": {"formation_energy_eV_per_atom": -1.224, "energy_above_hull_meV_per_atom": 41, "cohesive_energy_eV_per_atom": 4.12, "band_gap_eV": 0.0, "states_at_fermi_level_per_eV_per_atom": 0.38, "unenhanced_sommerfeld_coefficient_mJ_per_K2_per_mol_of_atoms": 0.9, "density_g_per_cm3": 5.39, "volume_Å3_per_atom": 29.73, "magnetic_order": "ferromagnetic", "kind_of_order_is_decided_in_this_method": true, "net_moment_μB_per_formula_unit": 2.88, "formation_energy_with_spin_orbit_eV_per_atom": -1.215, "band_gap_with_spin_orbit_eV": 0.0, "states_at_fermi_level_with_spin_orbit_per_eV_per_atom": 0.4, "dimensions_of_bonding": 3, "is_polar": false, "nearest_neighbours_Å": {"Zr–Te": 2.94, "Na–Te": 3.07, "Ce–Te": 3.14}, "neighbours": {"Na1": "6 Te (2 at 3.07 and 4 at 3.25 Å) [NaTe₆ octahedron, angles 83 to 97°]", "Na2": "6 Te (2 at 3.11, 2 at 3.17 and 2 at 3.26 Å) [NaTe₆ octahedron, angles 81 to 99°]", "Ce": "6 Te (4 at 3.14 and 2 at 3.15 Å) [CeTe₆ octahedron]", "Zr": "6 Te (2 at 2.94, 2 at 2.97 and 2 at 3.01 Å) [ZrTe₆ octahedron, angles 86 to 96°]", "Te1": "2 Zr at 2.94 Å, 3 Na (1 at 3.07 and 2 at 3.17 Å) and 1 Ce at 3.15 Å", "Te2": "2 Zr at 2.97 and 3.01 Å, 3 Na (1 at 3.11, 1 at 3.25 and 1 at 3.26 Å) and 1 Ce at 3.14 Å"}, "lowest_mixture_of_other_formulas": [{"formula": "Na2ZrTe3", "space_group": "C2/m", "share_of_atoms": 0.5, "formation_energy_eV_per_atom": -1.127, "structure_is_by_analogy": true}, {"formula": "NaCeTe2", "space_group": "Fd-3m", "share_of_atoms": 0.333, "formation_energy_eV_per_atom": -1.569, "structure_is_by_analogy": true}, {"formula": "ZrTe", "space_group": "P-6m2", "share_of_atoms": 0.167, "formation_energy_eV_per_atom": -1.074, "structure_is_from": "the Materials Project"}], "energy_above_that_mixture_meV_per_atom": 41}, "notes_on_the_results": {"notes": ["Through its 6 Te, each Na shares edges with 6 Na, 2 Ce and 4 Zr, and corners with 2 Ce and 4 Zr. Through its 6 Te, Ce shares edges with 6 Na and 6 Zr, and corners with 6 Na. Through its 6 Te, Zr shares edges with 6 Na, 3 Ce and 3 Zr, and corners with 6 Na."]}, "run_times": {"relaxation_and_ground_state": ["The learned potential PET-MAD, first guess at the structure, which DFT may not use (12 atoms): 9 s on 4 vCPUs (AMD EPYC).", "r²SCAN+rVV10 single point (12 atoms, 30 k-points, spin-polarised): 3.4 min on 4 vCPUs (Intel Xeon).", "r²SCAN+rVV10 single point, 18 runs (spin-polarised): from 71 s (12 atoms, 180 k-points, light settings) to 28 min (24 atoms, 80 k-points, light settings) on 16 vCPUs (Intel Xeon), summing to 1.8 h.", "r²SCAN+rVV10 single point, 4 runs (spin-polarised): from 13 min (24 atoms, 147 k-points) to 75 min (48 atoms, 72 k-points) on 32 vCPUs (Intel Xeon), summing to 2.0 h.", "r²SCAN+rVV10 relaxation, 2 runs (spin-polarised): 13 min (24 atoms, 75 k-points, 6 steps) and 16 min (12 atoms, 108 k-points, 16 steps) on 16 vCPUs (Intel Xeon).", "r²SCAN+rVV10 relaxation, 2 runs (spin-polarised): 29 min (24 atoms, 75 k-points, 6 steps) and 99 min (48 atoms, 30 k-points, 5 steps) on 32 vCPUs (Intel Xeon).", "r²SCAN+rVV10 single point, 3 runs (light settings): from 16 s (12 atoms, 135 k-points) to 2.5 min (24 atoms, 90 k-points, spin-polarised) on 16 vCPUs (Intel Xeon), summing to 4.9 min.", "r²SCAN+rVV10 relaxation, with its SCF unconverged (48 atoms, 30 k-points, spin-polarised): 32 min on 16 vCPUs (Intel Xeon).", "r²SCAN+rVV10 single point, with its SCF unconverged (48 atoms, 72 k-points, spin-polarised): 57 min on 16 vCPUs (Intel Xeon).", "r²SCAN+rVV10 single point with band energies, 3 runs (12 atoms, 288 k-points, spin-polarised): from 3.2 min (bands at 27 k-points) to 6.8 min (bands at 215 k-points) on 16 vCPUs (Intel Xeon), summing to 15 min.", "r²SCAN+rVV10 single point with density of states (12 atoms, 63 k-points, 504-point k-mesh for the density of states, spin-polarised): 1.7 min on 16 vCPUs (Intel Xeon).", "r²SCAN+rVV10+SOC single point with density of states (12 atoms, 63 k-points, 504-point k-mesh for the density of states): 2.3 min on 16 vCPUs (Intel Xeon).", "Together these used 199 vCPU-hours."]}}